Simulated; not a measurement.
{"formula": "Na3CoMn3S8", "space_group": "R-3m", "property": "a calculation that gave no result", "of": {"calculation": "magnetocrystalline anisotropy", "settings": {"functional": "r2SCAN", "self-consistent": false}}, "method": {"name": "magnetocrystalline anisotropy, for the crystal as relaxed in r²SCAN", "program": "dft"}, "notes": ["The remaining notes are on the crystal's structure and ground state.", "Without a U, r²SCAN can turn an insulating sulfide or selenide with moments into a metal, as r²SCAN did GaV₄S₈ in our tests, though most such metals had no gap in HSE06 either.", "r²SCAN can give a metal moments that are too large, or that the real one lacks, and can choose the wrong order."], "caution": "The crystal's structure or ground state is in some doubt; see the notes after the results.", "structure": {"cell": {"a": 6.967, "c": 19.944}, "sites": [["Na", "9d", 0.5, 0, 0.5], ["Co", "3a", 0, 0, 0], ["Mn", "9e", 0.5, 0, 0], ["S", "6c", 0, 0, 0.2659], ["S", "18h", 0.1594, 0.8406, 0.0636]], "relaxed_in": "r²SCAN", "starting_structure": "a calculated one from the Alexandria database"}, "ground_state": {"method": "r²SCAN", "program": "dft", "energy_above_hull_meV_per_atom": 41, "magnetic_order": "ferrimagnetic"}, "notes_on_the_results": {"notes": ["The anisotropy is not settled, since the spins' response to spin–orbit coupling comes out unstable. An unstable response may be the method's fault, or the calculated collinear order may be no minimum.", "The remaining notes are on the crystal's structure and ground state.", "In its magnetic order, a distortion strains the crystal by up to 0.8% and shifts atoms by up to 0.04 Å, which is averaged out in the structure that is given."]}, "run_times": {"this_calculation": ["r²SCAN single point with force-theorem magnetic anisotropy, stopped by an error, 3 runs (15 atoms, 144 k-points, spin-polarised): 52 s to 1.8 min each on 16 vCPUs (Intel Xeon), summing to 4.1 min."]}}